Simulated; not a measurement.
{"formula": "CdS", "space_group": "P6_3mc", "property": "point defect", "of": {"defect": "S vacancy", "site": ["S", "2a", 0, 0, 0.188]}, "method": {"name": "r²SCAN+rVV10 supercell at one k-point, searched from several starting structures in PBEsol, corrected for its size, and set against HSE06's band edges", "program": "VASP 6.6.1, with our DFT code for the band edges and the permittivity, and pydefect 0.10.1 for the correction", "known_error": "Seven anion vacancies' levels were 0.6 eV from measured ones on average; formation energies were 0.5 eV off for Schottky and Frenkel pairs, nearly all in halides, and a like calculation of neutral oxygen vacancies was 0.8 eV off."}, "notes": ["Charges from +2 to −2 were calculated, in a supercell of 56 atoms whose images lie 11.0 Å apart. There, at one mean-value k-point, away from Γ, VASP relaxed 14 defect structures with PBEsol, and then, with r²SCAN+rVV10, the best at each charge that the defect held. A relaxation stops, often at its first step in the second functional, once it is predicted to gain under 4 meV more in the first or 8 meV in the second, and that gain is counted. One that runs out of steps may have up to 50 meV left. The size correction (after Kumagai and Oba) uses a static permittivity of 8.7 to 9.0 by axis. Of two sites it is on the one that is lowest at a charge of +2, by 0.00 eV in PBEsol. Its other charges were started only there, and on another site its levels may differ.", "The remaining notes are on the crystal's structure and ground state.", "A crystal with this formula and space group has been made, but this one began from another, predicted structure, and needn't have the same arrangement of atoms.", "The gap in r²SCAN+rVV10 is typically 20 to 30% too narrow, by our tests."], "structure": {"cell": {"a": 4.141, "c": 13.489}, "sites": [["Cd", "2a", 0, 0, 0], ["Cd", "2b", "1/3", "2/3", 0.2502], ["S", "2a", 0, 0, 0.188], ["S", "2b", "1/3", "2/3", 0.4382]], "relaxed_in": "r²SCAN+rVV10", "starting_structure": "a calculated one from the Alexandria database"}, "values": {"host_band_gap_eV": 2.18, "stable_charges": [2, 0], "transition_levels": [{"charges": "+2/0", "above_valence_band_eV": 1.07, "below_conduction_band_eV": 1.12}], "formation_energy_with_fermi_level_at_valence_band_top_eV": {"+2": -0.84, "+1": 0.73, "0": 1.3, "-1": 3.7, "-2": 6.32}, "formation_energy_with_fermi_level_in_mid_gap_eV": 1.3, "growth_for_these_energies": {"favours_the_defect": "most", "chemical_potentials_from_elements_at_0_K_eV": {"S": -1.57}, "in_equilibrium_with": ["elemental Cd"]}, "opposite_growth": {"chemical_potentials_from_elements_at_0_K_eV": {"S": 0.0}, "in_equilibrium_with": ["elemental S"], "adds_to_formation_energy_eV": 1.57}}, "ground_state": {"method": "r²SCAN+rVV10", "program": "our DFT code", "energy_above_hull_meV_per_atom": 0, "magnetic_order": "none"}, "notes_on_the_results": {"notes": ["Aligned by the mean electrostatic potential, HSE06's valence-band top lies 0.37 eV below r²SCAN+rVV10's, and its conduction-band bottom 0.26 eV above r²SCAN+rVV10's, whose gap is 1.55 eV with the supercell's settings. Unless it is said below, a deep level stays put while those edges move, so its depth changes by that edge's shift.", "The level (+2/0) takes more than one electron at once (negative U), and there the charge +1 lies 0.50 eV higher. No negative state was found to be stable in the gap (though the crossing (0/−1) lies only 0.22 eV inside the conduction band).", "At a charge of +2, its 4 nearest Cd (at first 2.53 Å away) move about 0.65 Å outwards. At a charge of 0, its 4 nearest Cd (at first 2.53 Å away) move by 0.4 to 0.6 Å inwards.", "At a charge of −2 it or the atoms near it can rearrange, but the best such structure that was found misses being stable by 0.66 eV where it comes nearest: its 4 nearest Cd (at first 2.53 Å away) move about 0.55 Å inwards.", "With the Fermi level less than 0.42 eV above the valence-band top its energy is below zero, so it would form until it had pushed the Fermi level back."]}, "run_times": {"this_property": ["Our DFT code, r²SCAN single point, 2 runs (8 atoms): 5 s (72 k-points) and 13 s (243 k-points) on 4 vCPUs (AMD EPYC).", "Our DFT code, r²SCAN single point with band energies, 3 runs (8 atoms): from 8 s (72 k-points, bands at 46 k-points) to 10 s (147 k-points, bands at 4 k-points) on 4 vCPUs (AMD EPYC), summing to 27 s.", "Our DFT code, HSE06 single point (8 atoms, 72 k-points): 27 s on 16 vCPUs (AMD EPYC).", "Our DFT code, r²SCAN DFPT Γ-point phonons, permittivity and Born charges with their ground state (8 atoms, 98 k-points, 300-point k-mesh for the density and further k-points of its own for the field's response): 65 s on 16 vCPUs (AMD EPYC).", "pydefect, finite-size charge corrections, 15 runs: 2 s each on 4 vCPUs, summing to 30 s.", "Its runs, timed or not, include those on the perfect crystal, and any on an element, but not those behind its hull of competing phases."]}}